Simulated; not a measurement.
{"formula": "Pb2Sn3S8", "space_group": "C2/m", "property": "relaxed structure and formation energy", "method": {"name": "r²SCAN+rVV10", "program": "dft"}, "notes": ["A learned potential took the relaxation's first steps, and DFT finished it. No distortion of lower symmetry was looked for, except any that an order of spins or orbitals brings, so the crystal may be unstable against one.", "The values with spin–orbit coupling rest on a further run, with no atom moved. All the others leave it out. In our tests on four compounds of Pb, formation energies lay 0.12 eV per atom below measured enthalpies on average without the coupling, and 0.03 below with it.", "The hull is built from a list of measured and predicted phases of these elements, in the same method. Most of those were relaxed by a learned potential and then loosely by DFT, which in a few left the potential's cell as it was.", "Without spin–orbit coupling, which lowers free atoms of Tl, Pb, Bi and Po, the cohesive energy is too high.", "A label such as Sn1 counts that element's sites, in the structure's order.", "The formation energy is relative to fcc Pb, grey Sn and orthorhombic S₈.", "Our list of phases has no other structure of this formula, so none was compared."], "caution": "Some of these results are doubtful; see the notes after them.", "values": {"formation_energy_eV_per_atom": -0.51, "energy_above_hull_meV_per_atom": 70, "cohesive_energy_eV_per_atom": 3.68, "band_gap_eV": 0.73, "gap_is_direct": false, "least_direct_gap_eV": 1.31, "density_g_per_cm3": 5.15, "volume_Å3_per_atom": 25.45, "magnetic_order": "none", "formation_energy_with_spin_orbit_eV_per_atom": -0.468, "band_gap_with_spin_orbit_eV": 0.71, "least_direct_gap_with_spin_orbit_eV": 1.27, "dimensions_of_bonding": 3, "is_polar": false, "nearest_neighbours_Å": {"Sn–S": 2.52, "Pb–S": 2.83}, "neighbours": {"Pb": "6 S at 2.83 to 3.09 Å [PbS₆ trigonal prism]", "Sn1": "6 S (4 at 2.54 and 2 at 2.59 Å) [SnS₆ octahedron, angles 86 to 94°]", "Sn2": "6 S (2 at 2.52, 2 at 2.56 and 2 at 2.64 Å) [SnS₆ octahedron, angles 84 to 99°]", "S1": "3 Sn (1 at 2.59 and 2 at 2.64 Å) and 1 Pb at 3.09 Å", "S2": "2 Sn at 2.52 Å (91° apart) and 1 Pb at 2.90 Å", "S3": "2 Sn at 2.54 and 2.56 Å (97° apart) and 2 Pb at 2.83 and 3.07 Å"}, "shortest_distances_of_other_pairs_Å": {"Sn–Sn": 3.61}, "lowest_mixture_of_other_formulas": [{"formula": "PbSnS3", "space_group": "Pnma", "share_of_atoms": 0.769, "formation_energy_eV_per_atom": -0.599, "structure_is_from": "the Materials Project"}, {"formula": "SnS2", "space_group": "P-3m1", "share_of_atoms": 0.231, "formation_energy_eV_per_atom": -0.521, "structure_is_from": "the Materials Project"}], "energy_above_that_mixture_meV_per_atom": 70}, "structure": {"cell": {"a": 14.25, "b": 7.483, "c": 6.548, "beta": 108.61}, "sites": [["Pb", "4i", 0.2736, 0, 0.8398], ["Sn", "2a", 0, 0, 0], ["Sn", "4h", 0, 0.2589, 0.5], ["S", "4i", 0.1045, 0, 0.4038], ["S", "4i", 0.3824, 0, 0.5334], ["S", "8j", 0.1062, 0.2325, 0.8964]], "relaxed_in": "r²SCAN+rVV10", "before_relaxation": {"source": "a calculated one from the Alexandria database", "space_group": "C2/m", "cell": {"a": 14.388, "b": 7.596, "c": 6.638, "beta": 108.56}, "sites": [["Pb", "4i", 0.2754, 0, 0.8414], ["Sn", "2a", 0, 0, 0], ["Sn", "4h", 0, 0.2585, 0.5], ["S", "4i", 0.1038, 0, 0.4041], ["S", "4i", 0.383, 0, 0.5331], ["S", "8j", 0.1074, 0.2298, 0.8947]]}}, "notes_on_the_results": {"notes": ["Through its 6 S, Pb shares edges with 2 Pb and 3 Sn, and corners with 7 Sn. Through its 6 S, Sn1 shares edges with 2 Pb and 4 Sn, and corners with 6 Pb. Through its 6 S, Sn2 shares edges with 2 Pb and 4 Sn, and corners with 4 Pb.", "No moments survive from a start with parallel spins.", "The band gap is indirect, from a point near k = (0, 0.57, 0) to the zone-boundary point k = (1, 0, −0.5). The least direct gap lies at a point near k = (0.66, 0, −0.44). Here k is in the reciprocal axes of the conventional cell.", "Spin–orbit coupling narrows the gap in r²SCAN+rVV10 little, if at all. In our tests on such compounds of Pb, Bi or Po, that gap was typically 20 to 30% narrower than HSE06's, which may itself be too wide."], "on_the_method": {"known_error": "On compounds with a large volume per atom in our tests, it missed measured formation enthalpies by 0.06 eV per atom and volumes by 1.7% on average. Its competing phases and elements may have used any of our builds. Put on one zero, their energies agreed within 0.13 meV per atom in nine of ten, but about one magnetic run in fifty ended in another state."}}, "run_times": {"relaxation_and_ground_state": ["The learned potential PET-MAD, first guess at the structure, which DFT may not use (13 atoms): 10 s on 4 vCPUs (Intel Xeon).", "r²SCAN+rVV10 single point, 2 runs (13 atoms): 5 s (48 k-points) and 9 s (30 k-points, spin-polarised) on 4 vCPUs (AMD EPYC).", "r²SCAN+rVV10 relaxation, 3 runs (13 atoms): from 9 s (30 k-points, 8 steps) to 12 s (60 k-points, 4 steps) on 16 vCPUs (Intel Xeon), summing to 31 s.", "r²SCAN+rVV10 single point with band energies, 3 runs (13 atoms, 75 k-points): from 8 s (bands at 47 k-points) to 11 s (bands at 35 k-points) on 16 vCPUs (Intel Xeon), summing to 30 s.", "r²SCAN+rVV10+SOC single point with band energies (13 atoms, 48 k-points, bands at 12 k-points): 8 s on 16 vCPUs (AMD EPYC).", "Together these used 20 vCPU-minutes."]}}